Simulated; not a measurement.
{"material": "amorphous MgAl₂O₄", "defect": "O vacancy", "method": "These results are calculated by density functional theory, in the hybrid HSE06 unless a key names another functional. The film is modelled by 6 periodic cells, with no surface, which were chosen from 8 for a low energy and a wide gap. First the learned potential PET-MAD-S 1.6 quenched them from the melt at about 60 K/ps, with springs to keep hot anions from pairing. r²SCAN then aged each by keeping whichever of over 100 local disturbances lowered it, and r²SCAN+rVV10 relaxed it to zero stress. Plain r²SCAN then relaxed its atoms once more. Each site is a random O atom of a cell. The film only relaxes about the defect, and isn't melted or annealed with it. The search can move the defect by a bond or more, and to another place at each charge. Our plane-wave PAW DFT code relaxed each charge at fixed volume and spin, first in r²SCAN (500 eV) from distorted starts and from the neighbouring charges' structures, and then in HSE06 (450 eV) from the best of those, at the k-point (¼, ¼, ¼), with Γ too for the band edges. Spin–orbit coupling and zero-point motion are left out. Charged cells have Kumagai and Oba's correction, and vertical levels that of Gake et al., both in our own code, with the film's dielectric constants from perturbation theory in r²SCAN, at Γ in one to three of its cells.", "known_error": "In our tests, mostly on vacancies, H and main-group guests in oxides and nitrides, a site's thermodynamic level in HSE06 moved by 0.05 eV in VASP at the same structures (root mean square), by 0.2 in a cell four times as large, and by 0.2 with 60% more starts, which moved a mean of six sites by 0.1. Most hardly moved, and a few by 1 eV or more. Those starts moved HSE06's vertical levels by 0.4 eV, and formation energies in both HSE06 and r²SCAN by 0.2, apart from two sites in Si₃N₄. Where we compared them, HSE06's gaps of such cells lay from about 1.5 eV under measured ones (SiO₂ and AlN) to about 1 over (Nb₂O₅), so whether a level near an edge is in a real film's gap isn't settled.", "check_against_measurements": "In HSE06, eleven vertical levels in amorphous oxides were 0.9 eV from measured absorption, photoemission and detrapping energies (root mean square), which misses our bar of 0.6, though an absorption also has the attraction that these leave out. The error in a change was 1.2 eV, against 2.1 for predicting none. HSE06's thermodynamic levels in two silicate glasses failed against redox potentials in melts: under 80% of pairs were in order, and changes were worse than predicting none. A melt compensates each charge and these cells don't, and the errors follow the defect's charge, by about 1 eV for each unit.", "definitions": "A level is the Fermi level at which two relaxed charges are equal in energy, whatever barrier lies between them. A vertical level keeps the atoms of its first charge, and has no attraction between electron and hole. Each method's edges are its own highest filled and lowest empty levels of the same cell with nothing added. They can be tail states, and they and the film's own traps can lie on the miscoordinated atoms that a fast quench leaves. U is the level at which a charge gains an electron less that at which it loses one. It is given only at sites where every carrier is on or beside the defect, so its mean needn't be the difference of the mean levels. A carrier counts as spread if under about half of it lies in a sphere of 15 atoms' volume. So small a cell can't hold a shallow, hydrogen-like state. A state with no unpaired electron is spin-restricted. Each method has its own state of each charge, which is the lowest that it found, except that one with a spread carrier has to be 0.7 eV lower to count, and one with a carrier trapped elsewhere 0.5 eV. Charges that weren't tried can be lower, as the film itself can trap further carriers. A bond is any contact within 0.45 Å of the covalent radii's sum that no third atom bridges at over 80°. Formation energies have the Fermi level at the method's own valence edge, and exchange atoms with O₂ molecules. They leave out what the glass itself gained, where undoing the defect shows a gain. That as first relaxed is of the vacancy where it was made, with no search. An atom's spin or share is that in its Voronoi cell.", "charges_tried": ["+2", "+1", "0", "−1", "−2"], "site": "4 of 6", "place_angstrom": [9.09, 5.72, 8.35], "bonds_of_the_O_that_was_there_in_r2scan": "Al at 1.77, Al at 1.86, Al at 1.87 Å", "the_host_cells_atoms_by_number_of_bonds_in_r2scan": {"Al": {"4": 17, "5": 12, "6": 1}, "Mg": {"4": 2, "5": 10, "6": 3}, "O": {"3": 31, "4": 28, "5": 1}}, "structure_before_relaxing_made_from_the_r2scan_host": {"lattice_angstrom": [[10.444, 0.222, -0.094], [0.224, 10.214, -0.147], [-0.093, -0.145, 10.696]], "positions_angstrom": {"Al1": [1.56, 7.45, 5.1], "Al2": [9.04, 6.85, 1.68], "Al3": [9.81, 1.46, 1.77], "Al4": [3.2, 3.42, 0.84], "Al5": [8.44, 3.86, 2.87], "Al6": [8.09, 1.88, 8.45], "Al7": [9.81, 1.36, 4.62], "Al8": [7.35, 6.23, 4.12], "Al9": [9.14, 6.56, 6.67], "Al10": [1.12, 4.91, 5.64], "Al11": [6.88, 1.6, 2.47], "Al12": [9.56, 4.02, 7.74], "Al13": [4.34, 8.57, 5.95], "Al14": [4.89, 1.39, 5.29], "Al15": [9.99, 6.61, 9.59], "Al16": [1.63, 2.19, 6.66], "Al17": [5.8, 3.65, 0.7], "Al18": [0.41, 9.26, 9.66], "Al19": [5.21, 4.76, 3.37], "Al20": [2.48, 5.48, 3.13], "Al21": [4.63, 5.59, 9.39], "Al22": [2.87, 0.14, 8.32], "Al23": [5.43, 0.89, 10.17], "Al24": [9.54, 8.55, 4.09], "Al25": [2.09, 7.3, 8.08], "Al26": [6.61, 6.91, 7.16], "Al27": [8.11, 9.04, 8.88], "Al28": [4.19, 0.54, 2.51], "Al29": [6.11, 6.61, 1.08], "Al30": [0.45, 1.93, 9.69], "Mg31": [7.06, 9.34, 1.25], "Mg32": [1.3, 8.36, 2.09], "Mg33": [10.09, 9.68, 6.64], "Mg34": [7.19, 3.07, 5.45], "Mg35": [5.02, 8.3, 9.54], "Mg36": [2.17, 4.36, 9.06], "Mg37": [2.09, 2.47, 3.36], "Mg38": [4.05, 5.4, 6.24], "Mg39": [6.93, 9.64, 4.4], "Mg40": [0.44, 4.18, 1.06], "Mg41": [4.25, 7.99, 2.67], "Mg42": [4.82, 2.73, 8.03], "Mg43": [2.34, 0.21, 0.55], "Mg44": [2.3, 10.03, 4.06], "Mg45": [2.82, 6.97, 0.18], "O46": [3.42, 5.05, -0.1], "O47": [1.19, 6.08, 9.14], "O48": [3.03, 9.58, 2.22], "O49": [10.14, 7.71, 5.7], "O50": [7.15, 3.19, 1.75], "O51": [6.05, 5.21, 0.01], "O52": [2.13, 6.29, 6.5], "O53": [0.07, 0.75, 0.32], "O54": [0.87, 3.11, 7.97], "O55": [8.77, 2.72, 4.21], "O56": [1.8, 3.33, 5.32], "O57": [7.84, 7.93, 4.11], "O58": [1.18, 5.92, 4.21], "O59": [5.8, 6.38, 2.85], "O60": [5.37, 2.8, 6.18], "O61": [1.35, 0.5, 9.12], "O62": [10.02, 5.01, 6.24], "O63": [6.7, 9.49, 9.87], "O64": [6.29, 1.48, 4.11], "O65": [3.06, 1.74, 1.6], "O66": [0.76, 8.47, 8.05], "O67": [2.63, 6.87, 2.15], "O68": [5.97, 6.66, 8.73], "O69": [1.65, 8.66, 0.1], "O70": [5.64, 9.43, 2.85], "O71": [3.16, 1.57, 7.33], "O72": [8.26, 0.61, 2.05], "O73": [6.42, 1.73, 8.91], "O74": [8.63, 5.62, 2.92], "O75": [0.89, 8.78, 4.16], "O76": [5.43, 9.94, 5.75], "O77": [9.87, 8.18, 2.36], "O78": [3.94, -0.04, 9.73], "O79": [4.83, 7.7, 0.66], "O80": [3.22, 8.86, 7.28], "O81": [6.76, 4.44, 4.1], "O82": [4.64, 3.85, 2.01], "O83": [7.59, 6.01, 5.95], "O84": [9.02, 10.15, 4.85], "O85": [0.5, 1.07, 3.29], "O86": [0.56, 0.92, 6.05], "O87": [10.03, 6.04, 0.49], "O88": [8.81, 0.24, 8.41], "O89": [9.7, 3.21, 1.79], "O90": [2.01, 4.08, 2.23], "O91": [7.96, 8.05, 7.43], "O92": [8.31, 2.92, 7.04], "O93": [5.66, 0.99, 1.31], "O94": [7.58, 7.48, 1.01], "O95": [4.03, 4.53, 8.05], "O96": [3.52, 1.23, 4.17], "O97": [3.22, 8.22, 4.66], "O98": [5.18, 7.06, 6.16], "O99": [3.52, 7.06, 9.07], "O100": [1.53, 3.05, 10.5], "O101": [9.43, 8.31, 9.82], "O102": [4.6, 2.6, 10.32], "O103": [3.79, 5.1, 4.29], "O104": [9.31, 2.89, 9.31]}}, "gap_in_hse06_ev": 5.07, "gap_in_r2scan_ev": 3.99, "levels": [{"charges": "+2/+1", "above_valence_edge_in_hse06_ev": 3.33, "below_conduction_edge_in_hse06_ev": 1.74, "above_valence_edge_in_r2scan_ev": 2.34}, {"charges": "+1/0", "above_valence_edge_in_hse06_ev": 3.14, "below_conduction_edge_in_hse06_ev": 1.93, "above_valence_edge_in_r2scan_ev": 2.31}, {"charges": "0/−1", "above_valence_edge_in_hse06_ev": 4.72, "below_conduction_edge_in_hse06_ev": 0.35, "above_valence_edge_in_r2scan_ev": 3.81}, {"charges": "−1/−2", "above_valence_edge_in_hse06_ev": 5.37, "below_conduction_edge_in_hse06_ev": -0.3, "above_valence_edge_in_r2scan_ev": 4.58, "notes_on_hse06": ["Here it lies above the conduction edge, so charge −2 is at best metastable."]}, {"charges": "+2/0", "above_valence_edge_in_hse06_ev": 3.23, "below_conduction_edge_in_hse06_ev": 1.84, "above_valence_edge_in_r2scan_ev": 2.32}], "vertical_levels": [{"from_charge": "+1", "to_charge": "+2", "above_valence_edge_in_hse06_ev": 1.04, "below_conduction_edge_in_hse06_ev": 4.03}, {"from_charge": "+1", "to_charge": "0", "above_valence_edge_in_hse06_ev": 4.92, "below_conduction_edge_in_hse06_ev": 0.15}, {"from_charge": "0", "to_charge": "+1", "above_valence_edge_in_hse06_ev": 0.95, "below_conduction_edge_in_hse06_ev": 4.12}, {"from_charge": "0", "to_charge": "−1", "above_valence_edge_in_hse06_ev": 5.93, "below_conduction_edge_in_hse06_ev": -0.86, "notes_on_hse06": ["Here it lies within the conduction band."]}, {"from_charge": "−1", "to_charge": "0", "above_valence_edge_in_hse06_ev": 3.41, "below_conduction_edge_in_hse06_ev": 1.66}, {"from_charge": "−1", "to_charge": "−2", "above_valence_edge_in_hse06_ev": 6.4, "below_conduction_edge_in_hse06_ev": -1.33, "notes_on_hse06": ["Here it lies within the conduction band."]}, {"from_charge": "−2", "to_charge": "−1", "above_valence_edge_in_hse06_ev": 4.19, "below_conduction_edge_in_hse06_ev": 0.88}], "u_by_charge_in_hse06_ev": {"+1": -0.19, "0": 1.58, "−1": 0.65}, "neutral_formation_energy_as_first_relaxed_in_hse06_ev": 6.49, "neutral_formation_energy_as_first_relaxed_in_r2scan_ev": 6.75, "gained_by_the_glass_itself_in_hse06_ev": 0.19, "gained_by_the_glass_itself_in_r2scan_ev": 0.24, "states_in_hse06": [{"charge": "+2", "unpaired_electrons": 0, "lowest_of_the_charges_tried_at_fermi_levels": "below 3.23 eV", "formation_energy_in_hse06_ev": -0.27, "formation_energy_in_r2scan_ev": 1.83, "correction_included_in_hse06_ev": 0.7, "unpaired_electrons_tried_in_either_method": [0], "starts": {"HSE06": 1, "r²SCAN": 10}, "largest_force_ev_per_angstrom": 0.029, "relaxed_positions_of_atoms_that_moved_over_0.15_angstrom": {"Al9": [9.1, 6.76, 6.52], "Al10": [1.08, 5.0, 5.8], "Al12": [9.69, 3.7, 7.61], "Al15": [10.61, 7.18, 10.09], "Al18": [0.31, 9.44, 9.59], "Mg45": [3.03, 6.98, 0.34], "O47": [1.07, 6.06, 9.01], "O56": [1.7, 3.42, 5.4], "O62": [10.03, 5.22, 6.72], "O69": [1.46, 8.42, 0.07], "O87": [10.2, 6.19, 0.6], "O91": [8.06, 7.83, 7.57], "O92": [8.37, 2.76, 6.94], "O101": [9.42, 8.46, 9.93]}}, {"charge": "+1", "unpaired_electrons": 1, "carriers": "on or beside the defect", "formation_energy_in_hse06_ev": 3.06, "formation_energy_in_r2scan_ev": 4.17, "correction_included_in_hse06_ev": 0.1, "O_atoms_that_moved_over_1.2_angstrom_and_may_have_moved_the_defect": 1, "atoms_with_most_spin": [{"atom": "Al26", "spin": 0.41, "from_where_the_vacancy_was_made_angstrom": 2.9, "bonds": "O at 1.70, O at 1.74, O at 1.78 Å"}, {"atom": "Al9", "spin": 0.2, "from_where_the_vacancy_was_made_angstrom": 1.9, "bonds": "O at 1.78, O at 1.80, O at 1.86, O at 1.92 Å"}], "unpaired_electrons_tried_in_either_method": [1], "starts": {"HSE06": 1, "r²SCAN": 22}, "largest_force_ev_per_angstrom": 0.032, "relaxed_positions_of_atoms_that_moved_over_0.15_angstrom": {"Al5": [8.6, 3.81, 2.7], "Al8": [7.28, 6.24, 3.82], "Al10": [0.98, 4.81, 5.73], "Al12": [9.54, 4.11, 7.56], "Al16": [1.62, 2.28, 6.51], "Al26": [6.6, 6.84, 7.3], "Al30": [0.4, 1.81, 9.88], "Mg43": [2.49, 0.11, 0.52], "O53": [-0.09, 0.66, 0.3], "O54": [0.95, 3.66, 7.47], "O56": [1.68, 3.3, 5.08], "O57": [7.88, 7.78, 4.33], "O62": [9.7, 5.15, 5.97], "O68": [5.98, 6.73, 8.88], "O74": [8.57, 5.56, 2.76], "O81": [6.63, 4.69, 4.39], "O83": [9.18, 5.77, 8.27], "O89": [9.79, 3.14, 1.6], "O104": [9.49, 2.88, 9.07]}}, {"charge": "0", "unpaired_electrons": 0, "carriers": "on or beside the defect", "lowest_of_the_charges_tried_at_fermi_levels": "above 3.23 eV and below 4.72 eV", "formation_energy_in_hse06_ev": 6.2, "formation_energy_in_r2scan_ev": 6.48, "O_atoms_that_moved_over_1.2_angstrom_and_may_have_moved_the_defect": 2, "shortest_new_or_shortened_unbridged_contacts_between_the_films_cations": ["Al9–Al15 at 2.70 Å"], "other_minima": [{"uncorrected_energy_over_this_in_hse06_ev": 0.48, "unpaired_electrons": 0}], "unpaired_electrons_tried_in_either_method": [0, 2], "starts": {"HSE06": 2, "r²SCAN": 31}, "largest_force_ev_per_angstrom": 0.038, "relaxed_positions_of_atoms_that_moved_over_0.15_angstrom": {"Al5": [8.56, 3.89, 2.76], "Al6": [7.99, 1.69, 8.28], "Al9": [9.39, 6.5, 6.77], "Al10": [1.3, 4.91, 5.72], "Al12": [9.67, 3.58, 7.51], "Al15": [9.99, 6.69, 9.39], "Al16": [1.74, 2.09, 6.58], "Al17": [5.78, 3.78, 0.76], "Al21": [4.55, 5.25, 9.22], "Al25": [2.25, 7.29, 8.08], "Al26": [6.54, 6.57, 7.23], "Al27": [7.96, 9.02, 9.04], "Mg31": [7.08, 9.41, 1.39], "Mg36": [2.0, 4.31, 9.07], "Mg38": [4.51, 4.92, 6.29], "Mg43": [2.49, 0.17, 0.52], "Mg45": [2.97, 6.95, 0.16], "O50": [7.1, 3.34, 1.87], "O54": [0.91, 2.86, 7.95], "O61": [1.48, 0.47, 9.2], "O62": [10.17, 4.91, 6.41], "O63": [6.81, 9.73, 10.17], "O68": [5.87, 5.15, 7.97], "O71": [3.24, 1.37, 7.17], "O80": [3.4, 8.76, 7.41], "O81": [6.59, 4.66, 4.38], "O83": [7.82, 6.26, 6.04], "O87": [9.9, 6.04, 0.31], "O88": [8.57, 0.02, 8.15], "O89": [9.7, 3.21, 1.63], "O91": [6.78, 7.92, 8.32], "O92": [8.34, 2.66, 6.82], "O93": [5.61, 1.17, 1.43], "O95": [3.57, 4.24, 7.99], "O98": [5.26, 6.94, 6.08], "O99": [3.8, 6.89, 9.01], "O104": [9.27, 2.69, 9.1]}}, {"charge": "−1", "unpaired_electrons": 1, "carriers": "on or beside the defect", "lowest_of_the_charges_tried_at_fermi_levels": "above 4.72 eV", "formation_energy_in_hse06_ev": 10.92, "formation_energy_in_r2scan_ev": 10.29, "correction_included_in_hse06_ev": 0.28, "O_atoms_that_moved_over_1.2_angstrom_and_may_have_moved_the_defect": 2, "shortest_new_or_shortened_unbridged_contacts_between_the_films_cations": ["Al9–Al15 at 2.64 Å"], "atoms_with_most_spin": [{"atom": "Al12", "spin": 0.35, "from_where_the_vacancy_was_made_angstrom": 2.0, "bonds": "O at 1.82, O at 1.86, O at 1.90, O at 1.98 Å"}, {"atom": "Al9", "spin": 0.18, "from_where_the_vacancy_was_made_angstrom": 1.8, "bonds": "O at 1.77, O at 1.80, O at 1.82, Al at 2.64 Å"}], "unpaired_electrons_tried_in_either_method": [1], "starts": {"HSE06": 1, "r²SCAN": 32}, "largest_force_ev_per_angstrom": 0.019, "relaxed_positions_of_atoms_that_moved_over_0.15_angstrom": {"Al6": [7.99, 1.66, 8.29], "Al9": [9.38, 6.54, 6.75], "Al10": [1.26, 4.91, 5.73], "Al12": [9.56, 3.8, 7.79], "Al15": [9.92, 6.56, 9.34], "Al18": [0.51, 9.12, 9.69], "Al21": [4.51, 5.21, 9.22], "Al25": [2.24, 7.26, 8.07], "Al26": [6.52, 6.56, 7.22], "Al27": [7.96, 8.96, 9.01], "Mg36": [1.93, 4.29, 9.08], "Mg38": [4.44, 4.92, 6.31], "O50": [7.11, 3.33, 1.87], "O54": [0.82, 2.85, 8.02], "O60": [5.24, 2.88, 6.14], "O61": [1.46, 0.43, 9.22], "O62": [10.16, 4.96, 6.41], "O63": [6.82, 9.71, 10.16], "O66": [0.93, 8.52, 8.04], "O68": [5.82, 5.15, 7.95], "O69": [1.79, 8.59, 0.1], "O71": [3.19, 1.39, 7.22], "O73": [6.32, 1.64, 8.78], "O80": [3.44, 8.75, 7.44], "O81": [6.63, 4.64, 4.35], "O83": [7.8, 6.28, 6.01], "O87": [9.92, 6.03, 0.34], "O88": [8.52, -0.03, 8.1], "O91": [6.72, 7.9, 8.33], "O92": [8.33, 2.76, 6.95], "O93": [5.62, 1.17, 1.42], "O95": [3.53, 4.22, 8.0], "O98": [5.25, 6.94, 6.06], "O99": [3.78, 6.86, 9.01], "O104": [9.22, 2.51, 9.25]}}, {"charge": "−2", "unpaired_electrons": 0, "carriers": "on or beside the defect", "formation_energy_in_hse06_ev": 16.29, "formation_energy_in_r2scan_ev": 14.87, "correction_included_in_hse06_ev": 0.96, "O_atoms_that_moved_over_1.2_angstrom_and_may_have_moved_the_defect": 2, "shortest_new_or_shortened_unbridged_contacts_between_the_films_cations": ["Al9–Al15 at 2.62 Å", "Al12–Al15 at 2.86 Å"], "unpaired_electrons_tried_in_either_method": [0], "starts": {"HSE06": 1, "r²SCAN": 27}, "largest_force_ev_per_angstrom": 0.014, "relaxed_positions_of_atoms_that_moved_over_0.15_angstrom": {"Al6": [7.99, 1.62, 8.3], "Al9": [9.33, 6.62, 6.76], "Al12": [9.53, 3.89, 7.96], "Al13": [4.45, 8.46, 5.99], "Al15": [9.88, 6.39, 9.31], "Al18": [0.52, 9.04, 9.69], "Al21": [4.49, 5.19, 9.21], "Al25": [2.24, 7.24, 8.06], "Al26": [6.51, 6.53, 7.2], "Al27": [7.98, 8.87, 8.95], "Al30": [0.44, 1.76, 9.7], "Mg36": [1.87, 4.27, 9.08], "Mg38": [4.38, 4.93, 6.31], "O46": [3.32, 4.94, -0.13], "O50": [7.12, 3.32, 1.86], "O53": [0.16, 0.58, 0.42], "O54": [0.78, 2.79, 8.05], "O60": [5.23, 2.87, 6.13], "O61": [1.46, 0.39, 9.24], "O62": [10.14, 5.02, 6.47], "O63": [6.85, 9.68, 10.12], "O66": [0.96, 8.52, 8.01], "O68": [5.78, 5.12, 7.93], "O69": [1.82, 8.55, 0.1], "O71": [3.17, 1.38, 7.23], "O73": [6.3, 1.62, 8.75], "O75": [0.94, 8.72, 4.02], "O80": [3.47, 8.74, 7.44], "O81": [6.66, 4.6, 4.3], "O83": [7.77, 6.24, 5.97], "O88": [8.49, -0.07, 8.05], "O91": [6.65, 7.87, 8.32], "O93": [5.64, 1.16, 1.39], "O95": [3.49, 4.19, 8.0], "O98": [5.24, 6.92, 6.03], "O99": [3.77, 6.83, 9.0], "O104": [9.19, 2.36, 9.35]}}]}